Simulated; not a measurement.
{"formula": "Ta4Mo3Mn", "space_group": "P4/mmm", "property": "optical response and colour of a metal", "method": {"name": "r²SCAN", "program": "dft", "known_error": "In our tests on 21 metals, its reflectance near 633 nm missed the measured one by 4 percentage points in the median, but by 19 to 28 in copper, TiN and AuAl₂, and in an earlier test by 38 in VN."}, "notes": ["The spectrum is that of independent particles, without local fields or spin–orbit coupling. The free electrons' damping isn't calculated, but taken as 0.1 eV. The transitions between bands are smeared by 0.1 eV, and their lifetimes, which would smooth peaks and dips, are left out.", "A reflectance is a flat surface's at normal incidence, and the colour is that of its mirror reflection in daylight. They and ε are means over polarisations. The film is free-standing and has that mean ε, and the sunlight is AM1.5G. The sphere is far smaller than the wavelength, and a value for a range is a mean over photon energy.", "The lowest plasmon is taken as the first energy at which ε₁ rises through zero with an ε₂ under 2, or under 5 if that zero is sharp. The strongest peak of energy loss can lie far higher. Over 8 eV ε₁ often grazes zero, so the plasmon can be many eV wide, and another zero could have counted. Its energy hasn't been tested against measurement."], "values": {"unscreened_plasma_energy_of_free_electrons_eV": 6.55, "least_unscreened_plasma_energy_over_polarisations_eV": 5.56, "polarisation_of_plasmon_and_onset": "across c", "lowest_plasmon_eV": 15.2, "interband_onset_eV": null, "reflectance_percent": {"450 nm": 52, "550 nm": 53, "633 nm": 53, "650 nm": 54}, "permittivity_at_633_nm": {"ε1": 0.13, "ε2": 20}, "interband_ε2": {"0.5 eV": 72, "0.75 eV": 35, "1 eV": 40, "1.25 eV": 30, "1.5 eV": 23, "2 eV": 19, "3 eV": 19, "5 eV": 18}, "colour_CIELAB": {"L*": 78, "a*": 0, "b*": 0, "C*": 1}, "sunlight_absorbed_by_an_opaque_piece_percent": 36, "daylight_through_a_10_nm_film_percent": 21, "width_of_hyperbolic_range_eV": 0.0, "absorption_of_a_small_sphere_in_water_um2_per_um3": {"400 to 700 nm": 12, "700 to 1350 nm": 4.7}, "mean_interband_ε2_from_800_to_2500_nm": 36}, "structure": {"cell": {"a": 3.175, "c": 12.737}, "sites": [["Ta", "2g", 0, 0, 0.1281], ["Ta", "2g", 0, 0, 0.3822], ["Mo", "1c", 0.5, 0.5, 0], ["Mo", "2h", 0.5, 0.5, 0.2548], ["Mn", "1d", 0.5, 0.5, 0.5]], "relaxed_in": "r²SCAN", "starting_structure": "a calculated one from the Alexandria database"}, "ground_state": {"method": "r²SCAN", "program": "dft", "energy_above_hull_meV_per_atom": 34, "magnetic_order": "none"}, "notes_on_the_results": {"notes": ["The free electrons' plasma energy is 6.55 eV (7.0 across c and 5.6 along c). The plasmon is given for light polarised across c, where the crystal conducts best. That polarisation's ε₁ first rises through zero at 1.93 eV, but with an ε₂ of 20 that is too damped to count as a plasmon. The lowest zero that is sharp, or has little loss, is the plasmon at 15.20 eV.", "For light polarised across c, the ε₂ of the transitions between bands is already over 1 at 0.3 eV, the lowest energy that is looked at, so no onset is given. A clear window, in which it stays under 1 just above the plasmon, is looked for only where the plasmon lies under 5 eV.", "At 633 nm, by axis, ε is 0.38 + 20i across c and −0.38 + 19i along c.", "The absorption of a small sphere of it in water has no strong, clear peak between 0.5 and 5 eV, but rises to 29 μm² per μm³ by 5 eV. The sphere's plasmon needs ε₁ near −3.5 and a small ε₂.", "From 4.30 eV to 4.47 eV, ε₁ is negative for one polarisation and positive for another. But to count as hyperbolic it has to be larger in size than ε₂ in both, and no such range is 0.05 eV wide. Within that stretch it comes nearest at 4.36 eV, where ε is −0.86 + 21i across c and 0.90 + 20i along c."]}, "run_times": {"this_property": ["r²SCAN single point with independent-particle optics (8 atoms, 484 k-points, 242-point k-mesh for the optics, 135 bands, k·p interpolation between the k-points): 2.1 min on 4 vCPUs (AMD EPYC)."]}}